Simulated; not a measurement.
{"formula": "Ni2Si", "space_group": "Pmmn", "property": "orbital make-up of the electronic states", "method": {"name": "r²SCAN, with Löwdin's projections of the states", "program": "our DFT code", "known_error": "In our tests on 61 crystals, our DFT code and VASP agreed within 0.05 eV on a centre and 1 point on a share nine times in ten, but another choice of orbitals often changes a share by 10 to 60% of itself, and typically moves a centre by 0.1 eV, or by 0.3 for an early metal's d and 0.7 for a metal's p."}, "notes": ["Our DFT code projects the states on free atoms' orbitals, made orthogonal by Löwdin's method, and our own script averages over energy, so counts and shares are approximate.", "A shell's centre is the mean energy of the middle 80% of its filled states, over all its element's atoms, and its marks are the means around their 10% and 90% points. Its count includes its share of the bonds, so a formally empty shell has one too.", "Energies are from the Fermi level, and states are counted down to −12 eV, or −17 for Si 3p. A shell may have gaps between its marks, so its centre is a mean and needn't be a level. Weight in a distant band can pull a mark far out, and the centre too.", "Densities of states are of both spins, and are converged to about 5%, except beside narrow peaks and in dips. Those at the Fermi level are averaged over about 0.1 eV, so beside a steep edge they take in its tail.", "The rest of the states lies in shells that aren't named, such as most elements' outer s, or in no orbital, as between the atoms. Most metals' empty p shells aren't projected on, so their neighbours' counts and shares take in part of that weight."], "structure": {"origin_choice": 2, "cell": {"a": 2.699, "b": 3.753, "c": 6.381}, "sites": [["Ni", "2a", 0.25, 0.25, 0.1094], ["Ni", "2b", 0.25, 0.75, 0.5504], ["Si", "2a", 0.25, 0.25, 0.756]], "relaxed_in": "r²SCAN", "starting_structure": "a calculated one from the Alexandria database"}, "values": {"filled_shells": {"Ni 3d": {"electrons_per_atom": 8.9, "centre_eV": -2.25, "lower_mark_eV": -4.4, "upper_mark_eV": -0.8}, "Si 3p": {"electrons_per_atom": 3.1, "centre_eV": -4.98, "lower_mark_eV": -8.4, "upper_mark_eV": -1.8}}, "states_at_the_fermi_level_per_eV_per_atom": 0.36, "mean_states_per_eV_per_atom_in_ranges_from_the_fermi_level": {"−1.5 to 0 eV": 1.41, "−0.3 to 0 eV": 0.5, "0 to 0.3 eV": 0.28, "0 to 1.5 eV": 0.31}, "shares_at_the_fermi_level_percent": {"Ni 3d": 71, "Si 3p": 18, "the rest": 11}, "states_at_the_fermi_level_per_eV_per_atom_of_its_element": {"Ni 3d": 0.38, "Si 3p": 0.19}}, "ground_state": {"method": "r²SCAN", "program": "our DFT code", "energy_above_hull_meV_per_atom": 51, "magnetic_order": "none"}, "notes_on_the_results": {"notes": ["Within 1.5 eV of the Fermi level the density of states, per eV and atom and averaged over about 0.1 eV, is highest (2.34) at −1.25 eV. Within 1.5 eV of the Fermi level it is lowest (0.26) at +0.30 eV.", "The remaining notes are on the crystal's structure and ground state.", "The crystal lies 51 meV per atom above another structure of this formula, a measured one (COD 2310985) in space group Pnma."]}, "run_times": {"this_property": ["Our DFT code, r²SCAN single point with density of states (6 atoms, 780 k-points, 4,752-point k-mesh for the density of states): 12 s on 16 vCPUs (AMD EPYC)."]}}